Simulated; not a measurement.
{"material": "amorphous Hf₂Si₂O₅N₂", "nominal_atomic_percent": {"Hf": 18.18, "N": 18.18, "O": 45.45, "Si": 18.18}, "how_its_cells_were_made": "The learned potential PET-MAD-S 1.6 cooled 6 melts of about 99 atoms (starting temperature 4000 to 4500 K) at 88 to 98 K/ps, with its pressure corrected to DFT's, to 45% of their starting temperature, and then to 300 K in a few ps. VASP, in r²SCAN+rVV10 without spin, then relaxed each glass's atoms and volume at 0 K. Springs kept the hot anions from pairing. So fast a quench leaves more disorder than a real glass has, and the composition may really crystallise or unmix.", "cell": "Number 2 of 6. One cell's values scatter about the glass's.", "atoms_in_the_cell": {"Hf": 18, "N": 18, "O": 45, "Si": 18}, "structure": {"method": "A learned potential's quench, last relaxed in r²SCAN+rVV10 by our DFT code.", "cubic_cell_side_angstrom": 10.792, "positions_angstrom": {"Hf": [[2.04, 4.35, 3.62], [2.76, 9.85, 6.36], [8.42, 7.57, 5.71], [10.47, 6.1, 8.34], [7.41, 2.32, 0.5], [0.2, 0.95, 4.75], [2.8, 0.85, 2.86], [5.55, 10.41, 4.6], [1.59, 6.5, 1.2], [4.96, 8.03, 1.88], [1.96, 8.22, 3.73], [10.6, 2.98, 2.25], [9.43, 3.9, 5.52], [4.73, 4.17, 0.52], [3.99, 7.72, 9.35], [8.43, 10.34, 8.64], [6.03, 4.56, 6.21], [7.42, 10.03, 1.12]], "N": [[1.31, 0.41, 6.49], [6.37, 6.64, 6.41], [6.03, 6.86, 9.19], [0.3, 9.89, 10.27], [5.18, 4.17, 4.35], [6.87, 8.88, 5.09], [1.24, 2.1, 3.49], [8.76, 0.85, 10.32], [10.79, 2.66, 6.64], [0.8, 10.01, 3.57], [0.9, 6.62, 3.1], [2.92, 7.89, 2.02], [5.53, 6.92, 3.63], [9.7, 7.92, 4.12], [4.2, 8.21, 5.75], [3.08, 5.99, 4.68], [9.31, 9.54, 1.8], [9.33, 2.38, 4.07]], "O": [[4.74, 4.14, 7.62], [8.08, 5.95, 10.63], [0.42, 5.16, 6.7], [7.88, 8.56, 7.63], [6.87, 8.08, 0.89], [6.73, 0.37, 8.18], [1.15, 4.37, 1.64], [0.21, 1.51, 0.98], [0.47, 1.47, 9.1], [8.59, 8.98, 10.21], [3.66, 5.25, 2.3], [3.42, 2.92, 2.6], [3.31, 10.19, 4.29], [8.82, 5.75, 4.71], [7.67, 3.62, 6.35], [6.01, 0.72, 0.26], [1.75, 8.01, 5.91], [4.71, 1.34, 3.72], [3.66, 5.35, 9.84], [10.43, 5.21, 10.18], [3.43, 0.35, 1.06], [2.13, 3.91, 8.15], [5.33, 8.92, 8.07], [2.31, 3.6, 5.51], [5.85, 9.75, 2.58], [9.37, 5.74, 2.1], [0.15, 8.0, 8.37], [9.19, 10.62, 4.23], [8.91, 6.26, 7.35], [9.0, 3.59, 0.9], [2.55, 9.18, 8.38], [4.6, 0.09, 6.57], [6.95, 1.02, 4.8], [6.4, 3.68, 10.35], [10.76, 4.55, 3.98], [5.53, 6.1, 0.86], [5.93, 3.09, 1.97], [4.26, 0.31, 9.18], [3.18, 6.31, 7.53], [7.8, 1.05, 2.25], [2.04, 7.53, 10.1], [9.65, 0.31, 7.35], [4.53, 8.74, 10.79], [10.67, 7.48, 0.6], [3.98, 2.51, 10.56]], "Si": [[4.94, 2.88, 3.26], [6.51, 7.67, 7.85], [3.46, 4.82, 8.31], [1.24, 8.77, 9.31], [0.22, 1.2, 7.52], [10.05, 6.24, 3.55], [4.39, 0.95, 10.69], [3.06, 6.99, 6.0], [4.46, 5.64, 3.71], [9.98, 9.41, 3.34], [5.26, 10.6, 8.03], [9.29, 5.21, 0.57], [8.21, 1.14, 3.84], [6.7, 6.75, 10.72], [9.95, 8.89, 0.38], [10.53, 0.78, 10.41], [1.32, 3.77, 6.73], [5.69, 7.67, 5.14]]}}, "density": {"method": "The volume that VASP's r²SCAN+rVV10 gave after the learned potential's quench.", "known_error": "It was 4% from the measured density (root mean square) in 45 oxide glasses and dense films.", "g_per_cm3": 6.2}, "thermal_conductivity": {"method": "Calculated by the harmonic theory of Allen and Feldman, in r²SCAN+rVV10 without spin, by our plane-wave PAW DFT code. That relaxed the cell's atoms again at its volume, to 0.003 eV/Å, and found its force constants by perturbation theory, at 500 eV and Γ. They were interpolated to 4×4×4 wavevectors, with the long-ranged forces of the Born charges. A mode's diffusivity sums its couplings to the others by the heat flux, and we gave that sum's delta function a Gaussian's standard deviation of 1.4 meV, which is four spacings of the lower half of the modes. The modes have Bose–Einstein statistics, and the structure is frozen at every temperature. Anharmonicity, the long free paths of sound waves, any electrons' heat and a film's interfaces are left out.", "known_error": "It usually reads low, and it failed its check on films. For about 55 bulk oxide glasses at room temperature, it gave a median 0.8 of the measured value, and 0.65 to 1.1 for eight in ten. About a quarter of those were measured as diffusivities, which we multiplied by our own heat capacities. For 19 oxide and nitride films the median was 0.8 too, but that range was 0.5 to 1.6, and it predicted the changes between one laboratory's films no better than assuming none. In–Zn and In–Ga–Zn oxides read 0.45 to 0.75, and no oxide of Hf or Zr could be checked. Other temperatures are nearly unchecked, and the cold values can be much lower still, as Si₃N₄'s was at 100 K.", "at_300_k_w_per_m_k": 0.632, "along_x_y_and_z_at_300_k_w_per_m_k": [0.639, 0.638, 0.618], "by_temperature_w_per_m_k": {"100 K": 0.312, "150 K": 0.423, "200 K": 0.511, "250 K": 0.579, "300 K": 0.632, "400 K": 0.705, "500 K": 0.75, "600 K": 0.779}}, "dielectric_response": {"method": "Perturbation theory in r²SCAN+rVV10 by our DFT code, on a shifted 2×2×2 mesh, with the ions' part from the harmonic modes at Γ. One soft mode can dominate that part in a cell.", "known_error": "These weren't themselves checked against measurements. In 356 oxide cells both constants were a median 2% above those of a method in VASP, whose static constant erred by about 25% against measured oxides. That one was 1.6 to 1.8 times too high for five of nine films with much La or Zr, and only 0.4 to 0.6 of the four highest measured constants, those of Nb₂O₅, SrTa₂O₆, LaLuO₃ and a bismuth borate.", "electronic_dielectric_constant": 3.9, "static_dielectric_constant": 13.4, "mean_born_charges_e": {"Hf": 4.62, "N": -2.61, "O": -2.16, "Si": 3.38}}, "run_times": ["r²SCAN+rVV10 relaxation, perturbation theory with a field and Allen–Feldman sums in our DFT code (99 atoms): 693 s on 16 vCPUs (AMD EPYC)."]}